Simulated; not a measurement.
{"formula": "MgCuAu14", "space_group": "P4/mmm", "property": "orbital make-up of the electronic states", "method": {"name": "r²SCAN, with Löwdin's projections of the states", "program": "our DFT code", "known_error": "In our tests on 61 crystals, our DFT code and VASP agreed within 0.05 eV on a centre and 1 point on a share nine times in ten, but another choice of orbitals often changes a share by 10 to 60% of itself, and typically moves a centre by 0.1 eV, or by 0.3 for an early metal's d and 0.7 for a metal's p."}, "notes": ["Our DFT code projects the states on free atoms' orbitals, made orthogonal by Löwdin's method, and our own script averages over energy, so counts and shares are approximate.", "A shell's centre is the mean energy of the middle 80% of its filled states, over all its element's atoms, and its marks are the means around their 10% and 90% points. Its count includes its share of the bonds, so a formally empty shell has one too.", "Energies are from the Fermi level, and states are counted down to −12 eV. A shell may have gaps between its marks, so its centre is a mean and needn't be a level. Weight in a distant band can pull a mark far out, and the centre too.", "Densities of states are of both spins, and are converged to about 5%, except beside narrow peaks and in dips. Those at the Fermi level are averaged over about 0.1 eV, so beside a steep edge they take in its tail.", "These states are calculated without spin–orbit coupling, which would split Au 5d."], "caution": "Some of these results are doubtful; see the notes after them.", "values": {"filled_shells": {"Cu 3d": {"electrons_per_atom": 9.8, "centre_eV": -2.27, "lower_mark_eV": -3.9, "upper_mark_eV": -1.7}, "Au 5d": {"electrons_per_atom": 9.8, "centre_eV": -4.47, "lower_mark_eV": -6.5, "upper_mark_eV": -2.4}}, "states_at_the_fermi_level_per_eV_per_atom": 0.27, "mean_states_per_eV_per_atom_in_ranges_from_the_fermi_level": {"−1.5 to 0 eV": 0.28, "−0.3 to 0 eV": 0.29, "0 to 0.3 eV": 0.28, "0 to 1.5 eV": 0.27}, "shares_at_the_fermi_level_percent": {"Au 5d": 27, "Cu 3d": 2, "the rest": 71}, "states_at_the_fermi_level_per_eV_per_atom_of_its_element": {"Cu 3d": 0.076, "Au 5d": 0.083}}, "structure": {"cell": {"a": 5.765, "c": 8.243}, "sites": [["Mg", "1a", 0, 0, 0], ["Cu", "1c", 0.5, 0.5, 0], ["Au", "1b", 0, 0, 0.5], ["Au", "1d", 0.5, 0.5, 0.5], ["Au", "2e", 0, 0.5, 0.5], ["Au", "2f", 0, 0.5, 0], ["Au", "8r", 0.2513, 0.2513, 0.2422]], "relaxed_in": "r²SCAN", "starting_structure": "a calculated one from the Alexandria database"}, "ground_state": {"method": "r²SCAN", "program": "our DFT code", "energy_above_hull_meV_per_atom": 10, "magnetic_order": "none"}, "notes_on_the_results": {"notes": ["Within 1.5 eV of the Fermi level the density of states, per eV and atom and averaged over about 0.1 eV, is highest (0.32) at −1.10 eV. Within 1.5 eV of the Fermi level it is lowest (0.20) at −0.60 eV.", "The rest of the states lies in shells that aren't named, such as most elements' outer s, or in no orbital, as between the atoms. At the Fermi level it is so large that the named shells are a poor description. Most metals' empty p shells aren't projected on, so their neighbours' counts and shares take in part of that weight."]}, "run_times": {"this_property": ["Our DFT code, r²SCAN single point with density of states (16 atoms, 180 k-points, 1,152-point k-mesh for the density of states): 31 s on 16 vCPUs (AMD EPYC)."]}}